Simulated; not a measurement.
{"series": "Loss of F from MMeF3 as a radical, in the gas", "what_changes": "the central atom, M", "about": "These values are gathered from the members' own records, and the series may have further members that aren't given here. A pair of members is compared in the methods that have both. The methods disagree on it if two put it in opposite orders, each by more than any stated margin, and it's otherwise too close to tell if one is within that margin. Signs are counted likewise. A percentage is null where the mean size is within the margin. Agreement between methods doesn't show that they're right.", "quantities": [{"quantity": "the reaction's enthalpy at 298 K, in kJ/mol", "methods_and_checks": ["Single points, in Gaussian bases, on PBE0-D3(BJ) structures, with shared vibrational and spin–orbit terms. CCSD(T) is in a triple-zeta basis, with MP2's correction to quadruple zeta. A member may never have been made. The check that follows covers only the members that are marked as within it. On 36 measured main-group bond enthalpies (nearly all to H, halogens or alkyls, and none of them to Ga or In), ωB97M-V is off by a mean of 10 kJ/mol (3.1%), and passes the marks that were set beforehand."], "members": [{"member": "SiMeF3", "note": "It's within the check.", "ωB97M-V": 686.5, "PBE0-D3(BJ)": 658.4, "r²SCAN-D4": 669.1, "ωB97M(2)": 682.3, "CCSD(T)": 689.4}, {"member": "GeMeF3", "note": "It's within the check.", "ωB97M-V": 533.9, "PBE0-D3(BJ)": 522.9, "r²SCAN-D4": 529.9, "ωB97M(2)": 541.2, "CCSD(T)": 546.4}, {"member": "SnMeF3", "note": "It's within the check.", "ωB97M-V": 475.8, "PBE0-D3(BJ)": 461.6, "r²SCAN-D4": 468.6, "ωB97M(2)": 478.9, "CCSD(T)": 479.3}], "agreement": {"margin": 4.0, "all methods": {"on_each_member's_sign": {"agree": 3, "disagree": 0}, "on_each_pair's_order": {"agree": 3, "disagree": 0}}, "PBE0-D3(BJ) against ωB97M-V": {"on_each_member's_sign": {"agree": 3, "disagree": 0}, "on_each_pair's_order": {"agree": 3, "disagree": 0}, "mean_difference": -17.8, "mean_absolute_difference_as_percent_of_the_mean_size": 3.1, "mean_absolute_difference_in_changes_between_members_as_percent_of_their_mean_size": 8.1}, "r²SCAN-D4 against ωB97M-V": {"on_each_member's_sign": {"agree": 3, "disagree": 0}, "on_each_pair's_order": {"agree": 3, "disagree": 0}, "mean_difference": -9.53, "mean_absolute_difference_as_percent_of_the_mean_size": 1.7, "mean_absolute_difference_in_changes_between_members_as_percent_of_their_mean_size": 6.4}, "ωB97M(2) against ωB97M-V": {"on_each_member's_sign": {"agree": 3, "disagree": 0}, "on_each_pair's_order": {"agree": 3, "disagree": 0}, "mean_difference": 2.07, "mean_absolute_difference_as_percent_of_the_mean_size": 0.9, "mean_absolute_difference_in_changes_between_members_as_percent_of_their_mean_size": 5.5}, "CCSD(T) against ωB97M-V": {"on_each_member's_sign": {"agree": 3, "disagree": 0}, "on_each_pair's_order": {"agree": 3, "disagree": 0}, "mean_difference": 6.3, "mean_absolute_difference_as_percent_of_the_mean_size": 1.1, "mean_absolute_difference_in_changes_between_members_as_percent_of_their_mean_size": 4.6}}}, {"quantity": "the length of the bond that breaks, in Å", "methods_and_checks": ["Relaxed in PBE0-D3(BJ), in the DFT code. On 33 measured gas-phase bond lengths, PBE0-D3(BJ) is off by a mean of 0.009 Å (0.5%), and passes the marks that were set beforehand."], "members": [{"member": "SiMeF3", "PBE0-D3(BJ)": 1.579}, {"member": "GeMeF3", "PBE0-D3(BJ)": 1.709}, {"member": "SnMeF3", "PBE0-D3(BJ)": 1.9}]}]}